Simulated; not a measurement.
{"formula": "Ca4Tl3Sn", "space_group": "P4/mmm", "property": "orbital make-up of the electronic states", "method": {"name": "r²SCAN, with Löwdin's projections of the states", "program": "our DFT code", "known_error": "In our tests on 61 crystals, our DFT code and VASP agreed within 0.05 eV on a centre and 1 point on a share nine times in ten, but another choice of orbitals often changes a share by 10 to 60% of itself, and typically moves a centre by 0.1 eV, or by 0.3 for an early metal's d and 0.7 for a metal's p."}, "notes": ["Our DFT code projects the states on free atoms' orbitals, made orthogonal by Löwdin's method, and our own script averages over energy, so counts and shares are approximate.", "A shell's centre is the mean energy of the middle 80% of its filled states, over all its element's atoms, and its marks are the means around their 10% and 90% points. Its count includes its share of the bonds, so a formally empty shell has one too.", "Energies are from the Fermi level, and states are counted down to −17 eV. A shell may have gaps between its marks, so its centre is a mean and needn't be a level. Weight in a distant band can pull a mark far out, and the centre too.", "Densities of states are of both spins, and are converged to about 5%, except beside narrow peaks and in dips. Those at the Fermi level are averaged over about 0.1 eV, so beside a steep edge they take in its tail.", "The rest of the states lies in shells that aren't named, such as most elements' outer s, or in no orbital, as between the atoms. Most metals' empty p shells aren't projected on, so their neighbours' counts and shares take in part of that weight.", "The empty d shell of Ca is projected on for the shares, and not for the counts.", "The d shell of Ca is wide enough to take in part of the neighbours' states, so its weight at the Fermi level can be too high.", "These states are calculated without spin–orbit coupling, which would split Sn 5p and Tl 6p."], "values": {"filled_shells": {"Tl 6s": {"electrons_per_atom": 1.7, "centre_eV": -6.64, "lower_mark_eV": -7.8, "upper_mark_eV": -3.7}, "Tl 6p": {"electrons_per_atom": 2.6, "centre_eV": -1.55, "lower_mark_eV": -4.7, "upper_mark_eV": -0.4}, "Sn 5s": {"electrons_per_atom": 1.7, "centre_eV": -7.28, "lower_mark_eV": -8.4, "upper_mark_eV": -3.9}, "Sn 5p": {"electrons_per_atom": 3.5, "centre_eV": -2.01, "lower_mark_eV": -3.9, "upper_mark_eV": -0.5}}, "states_at_the_fermi_level_per_eV_per_atom": 0.45, "mean_states_per_eV_per_atom_in_ranges_from_the_fermi_level": {"−1.5 to 0 eV": 0.52, "−0.3 to 0 eV": 0.42, "0 to 0.3 eV": 0.48, "0 to 1.5 eV": 0.54}, "shares_at_the_fermi_level_percent": {"Tl 6p": 43, "Ca 3d": 31, "Sn 5p": 14, "Tl 6s": 5, "Sn 5s": 1, "the rest": 5}, "states_at_the_fermi_level_per_eV_per_atom_of_its_element": {"Ca 3d": 0.28, "Tl 6s": 0.054, "Tl 6p": 0.51, "Sn 5s": 0.051, "Sn 5p": 0.51}}, "structure": {"cell": {"a": 3.858, "c": 15.401}, "sites": [["Ca", "2g", 0, 0, 0.1249], ["Ca", "2g", 0, 0, 0.377], ["Tl", "1c", 0.5, 0.5, 0], ["Tl", "2h", 0.5, 0.5, 0.2489], ["Sn", "1d", 0.5, 0.5, 0.5]], "relaxed_in": "r²SCAN", "starting_structure": "a calculated one from the Alexandria database"}, "ground_state": {"method": "r²SCAN", "program": "our DFT code", "energy_above_hull_meV_per_atom": 22, "magnetic_order": "none"}, "notes_on_the_results": {"notes": ["Within 1.5 eV of the Fermi level the density of states, per eV and atom and averaged over about 0.1 eV, is highest (0.77) at +1.40 eV. Within 1.5 eV of the Fermi level it is lowest (0.41) at −0.20 eV."]}, "run_times": {"this_property": ["Our DFT code, r²SCAN single point with density of states, 2 runs (8 atoms, 243 k-points, 1,445-point k-mesh for the density of states): 15 to 20 s each on 16 vCPUs (Intel Xeon).", "Of these, the runs added for the analysis of the shells (methods run: r²SCAN) used 5.3 vCPU-minutes.", "Of these, the runs added for the analysis of the Fermi level (methods run: r²SCAN) used 4.0 vCPU-minutes.", "A calculation may also rest on runs that weren't added for it."]}}